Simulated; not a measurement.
{"formula": "BaTa2N4", "space_group": "Cc", "property": "Seebeck coefficient against doping and temperature", "of": {"carriers": "electrons"}, "method": {"name": "Boltzmann equation at a constant relaxation time, on r²SCAN's bands with spin–orbit coupling", "program": "The DFT code and BoltzTraP2 26.3.1", "known_error": "In our only tests with gaps over 1 eV in r²SCAN, on three oxides and TiCoSb, whose gaps reach 2.2 eV, it fell short of all 14 measured coefficients, typically by a third."}, "notes": ["BoltzTraP2 interpolated the bands from 275 k-points that symmetry leaves distinct, and misses further points near the edges by about 1 meV.", "Each mass is that of one parabolic band with as many electrons and the same conductivity or Seebeck coefficient.", "The values without an axis are for grains of all orientations side by side. In so low a symmetry the axes are the conductivity's principal ones, which are found anew at each doping and temperature.", "While one sign of carrier conducts, the coefficient depends on how the relaxation time changes with energy, and not on its length. The second set of values has scattering in proportion to the density of states, which in doped crystals missed measurements by more, nearly always falling short, and sometimes had the wrong sign.", "Doping only moves the Fermi level in the static crystal's bands, which is crude at 10²¹ per cm³. Phonon drag and polarons are left out, and whether the crystal can be so doped or so heated isn't calculated.", "The remaining notes are on the crystal's structure and ground state.", "The gap in r²SCAN is typically 20 to 30% too narrow, by our tests."], "caution": "Some of these results are doubtful; see the notes after them.", "values": {"net_doping_per_cm3": [1e+18, 1e+19, 1e+20, 1e+21], "seebeck_coefficient_microvolt_per_K": {"300 K": [-629, -432, -246, -105], "600 K": [-737, -539, -343, -159], "900 K": [-780, -581, -383, -189]}, "seebeck_coefficient_with_scattering_by_density_of_states_microvolt_per_K": {"300 K": [-528, -332, -152, -45], "600 K": [-654, -457, -264, -106], "900 K": [-723, -525, -329, -151]}, "seebeck_coefficient_by_axis_microvolt_per_K": {"best conducting": {"300 K": [-640, -443, -255, -104], "600 K": [-738, -540, -344, -156], "900 K": [-777, -579, -381, -185]}, "second": {"300 K": [-627, -430, -246, -113], "600 K": [-745, -547, -351, -169], "900 K": [-790, -592, -394, -200]}, "third": {"300 K": [-607, -410, -224, -92], "600 K": [-719, -521, -326, -148], "900 K": [-768, -569, -372, -180]}}, "conductivity_over_relaxation_time_1e18_per_ohm_m_s": {"300 K": [0.015, 0.15, 1.4, 11], "600 K": [0.011, 0.11, 1.1, 9.5], "900 K": [0.0089, 0.089, 0.88, 8.0]}, "conductivity_over_relaxation_time_by_axis_1e18_per_ohm_m_s": {"best conducting": {"300 K": [0.022, 0.22, 2.1, 18], "600 K": [0.017, 0.17, 1.7, 15], "900 K": [0.014, 0.14, 1.3, 12]}, "second": {"300 K": [0.013, 0.13, 1.3, 10], "600 K": [0.01, 0.1, 1.0, 9.0], "900 K": [0.0086, 0.086, 0.85, 7.9]}, "third": {"300 K": [0.0099, 0.098, 0.9, 5.8], "600 K": [0.0062, 0.061, 0.6, 4.8], "900 K": [0.0046, 0.046, 0.46, 4.0]}}, "fermi_level_above_the_conduction_band_bottom_eV": {"300 K": [-0.12, -0.06, 0.01, 0.1], "600 K": [-0.31, -0.19, -0.07, 0.07], "900 K": [-0.53, -0.35, -0.17, 0.03]}, "conductivity_mass_in_electron_masses": {"300 K": [1.9, 1.9, 2.0, 2.5], "600 K": [2.5, 2.6, 2.6, 3.0], "900 K": [3.2, 3.2, 3.2, 3.5]}, "seebeck_mass_in_electron_masses": {"300 K": [2.9, 2.9, 3.0, 3.8], "600 K": [3.3, 3.3, 3.3, 3.3], "900 K": [3.1, 3.1, 3.0, 2.9]}, "highest_power_factor_over_relaxation_time_1e10_W_per_m_K2_s": {"300 K": 13, "600 K": 24, "900 K": 29}, "doping_at_that_power_factor_per_cm3": {"300 K": 7e+20, "600 K": 9e+20, "900 K": 1e+21}, "seebeck_coefficient_at_that_power_factor_microvolt_per_K": {"300 K": -125, "600 K": -170, "900 K": -189}, "gap_of_these_bands_eV": 2.9}, "structure": {"cell": {"a": 8.543, "b": 13.991, "c": 6.14, "beta": 132.33}, "sites": [["Ba", "4a", 0, 0.1111, 0], ["Ta", "4a", 0.0827, 0.4337, 0.7185], ["Ta", "4a", 0.266, 0.2245, 0.7566], ["N", "4a", 0.0222, 0.2399, 0.3421], ["N", "4a", 0.1903, 0.4821, 0.5446], ["N", "4a", 0.2236, 0.3175, 0.9411], ["N", "4a", 0.2824, 0.0967, 0.9079]], "relaxed_in": "r²SCAN", "starting_structure": "a calculated one from the Alexandria database"}, "ground_state": {"method": "r²SCAN", "program": "dft", "energy_above_hull_meV_per_atom": 34, "magnetic_order": "none"}, "notes_on_the_results": {"notes": ["The bands have a gap of 2.90 eV, against a gap of 2.94 eV without spin–orbit coupling.", "Within 0.3 eV of their bottom, the conduction bands have minima at a point near k = (0.42, 0, −0.44) (2 valleys, in one spin–orbit branch), at a point near k = (0.06, 0, 0.42) (one valley, in one spin–orbit branch, 0.01 eV higher), at the zone-boundary point k = (0, 0, 0.5) (one valley, in one spin–orbit branch, 0.03 eV higher), at Γ (one valley, in one spin–orbit branch, 0.11 eV higher) and further off at other points. Here k is in the reciprocal axes of the conventional cell. Valleys with a barrier of under 15 meV between them count as one. Where the coupling parts the spins, a valley that is named for a point may lie beside it.", "The highest power factor is sought among the dopings of 10¹⁷ to 10²¹ per cm³ that give the coefficient the carriers' own sign, and leave the Fermi level within 0.5 eV of the gap. At 900 K it is still rising at one of those limits.", "The remaining notes are on the crystal's structure and ground state.", "The crystal lies 34 meV per atom above another structure of this formula, one from the Materials Project in space group Pa-3."]}, "run_times": {"this_property": ["r²SCAN+SOC single point with band energies, 3 runs (14 atoms, 32 k-points): from 21 s (bands at 21 k-points) to 92 s (bands at 246 k-points) on 16 vCPUs (AMD EPYC), summing to 2.3 min.", "BoltzTraP2, band interpolation and Boltzmann transport (14 atoms, 24 bands, 275 irreducible k-points): 11 s on 4 vCPUs (AMD EPYC).", "BoltzTraP2, band interpolation and search for valleys (14 atoms, 24 bands, 275 irreducible k-points): 4 s on 4 vCPUs (AMD EPYC).", "Together these used 38 vCPU-minutes."]}}